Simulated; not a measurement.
{"formula": "LuBi3O4Cl4", "space_group": "Amm2", "property": "refractive index and optical absorption", "method": {"name": "r²SCAN with spin–orbit coupling, by independent particles, with the shift that would give HSE06's gap without the coupling, and without excitons, local fields or phonons", "program": "dft", "known_error": "In our tests it missed 15 measured gaps of compounds of Tl, Pb or Bi by 0.4 eV on average, mostly too low, and eight refractive indices were 4% too high."}, "notes": ["Each transition is smeared by 0.1 eV, which limits how well an onset is placed.", "Local fields would lower the index and the absorption most for light polarised perpendicular to its layers. In our tests on four layered semiconductors, that index less the one within the layers was 0.2 to 0.6 too high, so a large birefringence may be half the real one, and a small one many times too small or of the wrong sign.", "r²SCAN puts lutetium's filled 4f level too high, so it may form the valence top here or mix into it, where a real crystal's doesn't.", "The remaining notes are on the crystal's structure and ground state.", "Without spin–orbit coupling, a wide gap in r²SCAN+rVV10 of an oxide of Bi is typically within about 10% of the measured edge of absorption.", "With spin–orbit coupling a gap in r²SCAN+rVV10 is usually too narrow, so it needn't be nearer the real one than the gap without."], "values": {"refractive_index_at_long_wavelengths": 2.29, "electronic_permittivity": 5.25, "refractive_index_at_589_nm": 2.38, "refractive_index_at_589_nm_by_polarisation": {"along a": 2.44, "along b": 2.45, "along c": 2.26}, "birefringence_at_long_wavelengths": 0.163, "birefringence_at_589_nm": 0.185, "abbe_number": 19, "onset_of_direct_absorption_at_1_per_μm_eV": 3.83, "onset_above_band_gap_eV": 0.44, "onset_of_direct_absorption_at_10_per_μm_eV": 4.37, "direct_absorption_at_589_nm_per_μm": 0, "efficiency_of_an_ideal_solar_cell_0.5_μm_thick_by_direct_absorption_percent": 0.3}, "structure": {"cell": {"a": 3.809, "b": 7.727, "c": 14.831}, "sites": [["Lu", "2a", 0, 0, 0], ["Bi", "2a", 0, 0, 0.4967], ["Bi", "4e", 0.5, 0.2467, 0.164], ["O", "2b", 0.5, 0, 0.0814], ["O", "2b", 0.5, 0, 0.5781], ["O", "4d", 0, 0.25, 0.0778], ["Cl", "2a", 0, 0, 0.2611], ["Cl", "2a", 0, 0, 0.7539], ["Cl", "4e", 0.5, 0.2184, 0.9097]], "relaxed_in": "r²SCAN+rVV10", "starting_structure": "a calculated one, made by putting other elements into a structure from the Materials Project or the Crystallography Open Database and relaxing it with the learned potential PET-OMat"}, "ground_state": {"method": "r²SCAN+rVV10", "program": "dft", "energy_above_hull_meV_per_atom": 7, "magnetic_order": "none"}, "notes_on_the_results": {"notes": ["Every transition is moved up by 0.57 eV, which without the coupling would make the least direct gap 3.85 eV, as in HSE06. The coupling narrows r²SCAN's least direct gap by 0.45 eV, to 2.83 eV, which the shift makes 3.40 eV. It narrows r²SCAN's band gap by 0.46 eV, and the same change turns the 3.85 eV in HSE06 into 3.39 eV.", "Direct absorption that is under 1 per μm, but can still matter in a thick piece, begins at the least direct gap of 3.40 eV.", "Some polarisation reaches 1 per μm at 3.73 eV, and at 4.12 eV all of them do, a spread of 0.39 eV. By axis, it is first reached at 4.12 eV along a, 4.09 eV along b and 3.73 eV along c.", "Up to 10 eV, the mean ε₂, smoothed by 0.1 eV, has peaks of 7.1 at 5.5 eV and 7.5 at 7.4 eV.", "Without the coupling, by the same functional and shift, absorption would reach 1 per μm at 4.31 eV, which is 0.46 eV above its band gap of 3.85 eV; the spread between polarisations would be 0.67 eV; the index at 589 nm would be 2.31; the Abbe number would be 24.8; a film's efficiency would be 0.0%."]}, "run_times": {"this_property": ["r²SCAN single point, 2 runs (12 atoms): 13 s (54 k-points) and 22 s (192 k-points) on 4 vCPUs (Intel Xeon).", "r²SCAN single point with band energies, 2 runs (12 atoms, 54 k-points): 14 s (bands at 4 k-points) and 37 s (bands at 56 k-points) on 4 vCPUs (Intel Xeon).", "HSE06 single point with band energies (12 atoms, 32 k-points, bands at 1 k-point): 9 s on 16 vCPUs (AMD EPYC).", "r²SCAN+SOC single point with band energies (12 atoms, 54 k-points, with a search for the band edges over many further k-points): 9 s on 16 vCPUs (AMD EPYC).", "r²SCAN+SOC single point with independent-particle optics (12 atoms, 150 k-points, 4,050-point k-mesh for the optics, 220 bands): 18 min on 16 vCPUs (Intel Xeon).", "r²SCAN single point with independent-particle optics (12 atoms, 150 k-points, 4,050-point k-mesh for the optics, 110 bands): 65 s on 16 vCPUs (AMD EPYC).", "r²SCAN single point with independent-particle optics (12 atoms, 72 k-points, 110 bands, k·p interpolation between the k-points): 75 s on 4 vCPUs (Intel Xeon).", "Together these used 5.3 vCPU-hours."]}}